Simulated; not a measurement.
{"formula": "C13H11BrO5", "space_group": "P-1", "property": "refractive index and optical absorption", "method": {"name": "r²SCAN+rVV10 by independent particles, moved to HSE06's gap, without excitons, local fields, phonons or spin–orbit coupling", "program": "dft", "known_error": "In our tests on three crystals of molecules or rare-gas atoms the refractive index was 6 to 9% too high, partly because their relaxed cells are denser than the measured ones."}, "notes": ["Local fields, which are strong in a molecule or a molecular ion, would lower the index most along its bonds, and can halve the birefringence, though they hardly changed a carbonate's.", "The onsets rest on HSE06's gap, which is too narrow in such crystals, and leave out excitons, which lower a real edge and so take back much of that error, or reverse it. In our two tests, that gap lay 0.3 and 0.4 eV above the measured edge of absorption.", "Coordinates of k are in the reciprocal axes of the conventional cell.", "The remaining notes are on the crystal's structure and ground state.", "In a crystal of molecules, the gap in r²SCAN+rVV10 was typically 35 to 45% narrower than by G₀W₀ in our tests."], "caution": "Some of these results are doubtful; see the notes after them.", "structure": {"cell": {"a": 6.118, "b": 9.488, "c": 10.783, "alpha": 102.82, "beta": 101.62, "gamma": 92.85}, "sites": [["C", "2i", -0.007, 0.0155, 0.3357], ["C", "2i", 0.0172, 0.5085, 0.2289], ["C", "2i", 0.0319, 0.7661, 0.3096], ["C", "2i", 0.0733, 0.372, 0.7081], ["C", "2i", 0.1429, 0.9914, 0.8015], ["C", "2i", 0.2141, 0.5286, 0.186], ["C", "2i", 0.2115, 0.8737, 0.972], ["C", "2i", 0.2384, 0.7857, 0.2745], ["C", "2i", 0.2411, 0.0446, 0.3476], ["C", "2i", 0.3286, 0.6646, 0.2106], ["C", "2i", 0.3361, 0.6429, 0.5699], ["C", "2i", 0.3415, 0.1956, 0.3932], ["C", "2i", 0.3547, 0.9296, 0.3135], ["H", "2i", 0.0657, 0.8991, 0.5968], ["H", "2i", 0.0644, 0.5997, 0.7863], ["H", "2i", 0.136, 0.7799, 0.9956], ["H", "2i", 0.2243, 0.3845, 0.6722], ["H", "2i", 0.1623, 0.6499, 0.5778], ["H", "2i", 0.1978, 0.9735, 0.042], ["H", "2i", 0.3459, 0.5952, 0.4698], ["H", "2i", 0.3874, 0.8646, 0.9703], ["H", "2i", 0.421, 0.5784, 0.6333], ["H", "2i", 0.484, 0.6802, 0.1795], ["H", "2i", 0.4671, 0.0588, 0.6822], ["O", "2i", 0.0611, 0.1173, 0.6304], ["O", "2i", 0.0861, 0.8766, 0.8439], ["O", "2i", 0.2387, 0.2976, 0.4301], ["O", "2i", 0.2851, 0.0887, 0.8622], ["O", "2i", 0.4406, 0.7902, 0.6109], ["Br", "2i", 0.3247, 0.3652, 0.0899]], "relaxed_in": "r²SCAN+rVV10", "starting_structure": "a measured one from the Crystallography Open Database"}, "values": {"refractive_index_at_long_wavelengths": 1.79, "electronic_permittivity": 3.19, "refractive_index_at_589_nm": 1.85, "refractive_index_at_589_nm_by_polarisation": {"at 27° from c": 1.56, "at 16° from a": 1.82, "nearly perpendicular to the ac plane": 2.14}, "birefringence_at_long_wavelengths": 0.463, "birefringence_at_589_nm": 0.573, "abbe_number": 13, "onset_of_direct_absorption_at_1_per_μm_eV": 3.37, "onset_above_band_gap_eV": 0.06, "onset_of_direct_absorption_at_10_per_μm_eV": 3.41, "direct_absorption_at_589_nm_per_μm": 0, "efficiency_of_an_ideal_solar_cell_0.5_μm_thick_by_direct_absorption_percent": 1.6}, "ground_state": {"method": "r²SCAN+rVV10", "program": "dft", "energy_above_hull_meV_per_atom": 271, "magnetic_order": "none"}, "notes_on_the_results": {"notes": ["Every transition is moved up by 0.77 eV, which makes the least direct gap 3.31 eV, as in HSE06. That is also its band gap.", "The transition across r²SCAN+rVV10's least direct gap, at the zone-boundary point k = (0, 0.5, −0.5), is forbidden or nearly so: its Kane energy 2|p|²/m is under 0.01 eV. The first transition at that point whose mean Kane energy is 1 eV or more lies 0.90 eV higher.", "Some polarisation reaches 1 per μm at 3.36 eV, but from 3.81 to 4.07 eV none does, and only at 4.96 eV do they all. The first polarisation lies at 21° from b and the last at 24° from c, 73° apart. In between, the strongest absorption falls back to 0.00 per μm, at 3.94 eV.", "Up to 10 eV, the mean ε₂, smoothed by 0.1 eV, has 7 peaks, of which the lowest in energy and the most prominent are 2.6 at 3.6 eV, 3.8 at 4.3 eV, 2.6 at 5.7 eV and 1.6 at 7.5 eV.", "A weaker band lies below the main absorption, and the onset at 1 per μm may be either's.", "The remaining notes are on the crystal's structure and ground state.", "Its volume ends 7% smaller than in the measured structure from which it began. The calculation leaves out thermal and zero-point expansion."]}, "run_times": {"this_property": ["HSE06 single point with band energies (60 atoms, 16 k-points, bands at 9 k-points): 47 s on 32 vCPUs (Intel Xeon).", "r²SCAN+rVV10 single point with independent-particle optics (60 atoms, 36 k-points, 18-point k-mesh for the optics, 245 bands, k·p interpolation between the k-points): 1.7 min on 16 vCPUs (Intel Xeon).", "r²SCAN+rVV10 single point with independent-particle optics (60 atoms, 36 k-points, 1 k-point for the optics, 84 empty bands): 28 s on 16 vCPUs (Intel Xeon).", "Together these used 59 vCPU-minutes."]}}